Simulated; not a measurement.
{"title": "On NiCl₂(10-14), one Ni atom takes 1 PF₃", "sort": "ligand addition", "process": "A model of a step in thermal atomic layer etching. Materials and reagents are varied systematically, so this pair needn't be a known or workable etch.", "surface": "NiCl₂(10-14). The reacting atom is one of the top Ni atoms, chosen for its low coordination. It starts with 5 Cl as neighbours, of which no Cl is terminal.", "notation": "Each energy is that of its equation's right side less the left, so it's negative where energy is released. What isn't in square brackets is a gas.", "series": [{"series": "On chlorides, heavier halides and chlorinated surfaces, a metal atom takes 1 PF₃", "what_changes": "the surface", "here": "NiCl₂(10-14)"}, {"series": "On the (10-14) face of a dichloride of the CdCl₂ type, a metal atom takes 1 PF₃", "what_changes": "the compound", "here": "NiCl₂"}, {"series": "On NiCl₂(10-14), one Ni atom takes 1 of a neutral base", "what_changes": "the ligand", "here": "PF₃"}, {"series": "On NiCl₂(10-14), one Ni atom takes one PF₃ after another", "what_changes": "their number", "here": 1}], "method": {"slab": "The slab was cut from the crystal, at r²SCAN+rVV10's lattice, as a stoichiometric and nonpolar one whose ending the learned potential PET-MAD chose. Both its sides were relaxed in r²SCAN+rVV10 before its lowest atoms were held. Its ions start in high spin, all parallel. The searches for lower electronic states keep that order, and no Hubbard U is used. For this record DFT relaxed all but the 18 held atoms of the slab's 72 (Ni₂₄Cl₄₈), in a periodic cell of 12.48 by 12.48 Å at 112° (1.44 nm²) that is 27.5 Å high.", "dft": "Plane-wave PAW DFT in our DFT code, with a cutoff of 570 eV (around which the plane waves fade out), the Γ point alone, Gaussian smearing of 0.02 eV and a dipole correction. Each gas is one molecule in a box, at the same cutoff. Structures were converged on r²SCAN+rVV10's own forces, to 0.03 eV/Å unless a doubt says otherwise, by our optimiser, in which a learned potential only chooses the next point. Each energy is then a single point with a search for lower electronic states, magnetic ones included. The values in HSE06-D3(BJ), rev-vdW-DF2, RPBE and ωB97M-V are such single points on r²SCAN+rVV10's structures, and not those methods' own minima or saddles. RPBE has no dispersion term, so can put a state that dispersion binds, as it does a large adsorbed molecule, far too high.", "search": "Each changed surface was searched with the potential PET-MAD-S 1.6, learned from r²SCAN without spin, with D3(BJ) added, in 288 to 480 relaxations from random starts, short hot dynamics, ligands placed anew and hops of anions. That potential was shown Mg in place of Ni, and Zn for the reacting atom, and in a second search Ni itself there, for low spin. The lowest forms were then annealed and ranked again by a second learned potential, for further starts. Only forms in which every ligand is whole and bonded to the reacting atom, and no other metal atom has moved by over 1.6 Å, were counted. Those counts include a deeper search, from new starts and with more moves of anions, for the surface without its Ni atom and 2 Cl. The vacancy was also searched without the limit on moves, which gained 0.1 eV at most. Molecules' shapes and spins were searched with the learned potential OrbMol-v2. DFT relaxed the lowest one or few of each, and its own lowest is given. A lower form may exist.", "crystal": "The bulk crystal is NiCl₂ in the space group R-3m, relaxed in r²SCAN+rVV10, with a 7×7×7 mesh of k-points. It starts as a ferromagnet, and its largest moment in μB ends at 1.7 in HSE06-D3(BJ), 1.5 in RPBE, 1.4 in rev-vdW-DF2, 1.6 in r²SCAN+rVV10 and 1.7 in ωB97M-V."}, "known_errors": ["This sort of step hasn't been checked against measurements on surfaces.", "A search with twice the effort and another seed led DFT to a form of one of the changed surfaces over 0.1 eV lower in 11 of 46 repeated cases (by up to 1.33 eV). Those repeats were made without any deeper search. On halides, slabs with 1.5 to 2.1 times the atoms changed 12 cases' energies by 0.076 eV on average (2.1% of their mean size), and by at most 0.22. VASP, on the same structures and where it found the same total moments, changed 26 cases' energies by 0.035 eV on average (1.3% of their mean size), and by at most 0.18. A finer k-mesh changed 24 cases' energies by 0.007 eV on average (0.2% of their mean size), and by at most 0.08.", "With two or more ligands on the atom, one search alone can miss a far lower form. ", "Molecules and crystals passed our check of the changes between like cases, against measured or tabulated enthalpies, which include the vibrations that these energies lack. r²SCAN+rVV10's mean errors, with their shares of the enthalpies' mean size, were 0.17 eV (5%) for 19 sublimations of halides, 0.10 eV (9%) for 13 gaseous dimers and adducts, 0.31 eV (33%) for 9 gas reactions that each exchange two to four F for Cl (half of it from InF₃ alone) and 0.33 eV (35%) for 4 reactions that form gaseous acetylacetonates. In the first two groups its values mostly lie above the enthalpies. On r²SCAN+rVV10's structures the four shares were 4, 8, 50 and 52% in HSE06-D3(BJ); 11, 10, 39 and 46% in rev-vdW-DF2; 43, 42, 41 and 53% in RPBE; 4, 5, 35 and 24% in ωB97M-V.", "Energies are electronic ones, extrapolated to no smearing, with no zero-point, thermal or entropy terms and no spin–orbit coupling. They hold for this slab and coverage, and the slab's size wasn't varied for this case.", "These are differences between minima. No barrier was calculated, nor any decomposition of the ligands, and each gas is the one written molecule, though some would condense or form larger ones."], "values": [{"quantity": "energy to take up the last ligand", "definition": "[the starting surface] + PF₃ → [the surface with 1 PF₃ on its Ni atom]", "eV": {"r²SCAN+rVV10": -0.83, "HSE06-D3(BJ)": -0.65, "rev-vdW-DF2": -0.69, "RPBE": -0.14, "ωB97M-V": -0.57}, "agreement": "The 4 methods with dispersion agree on the sign, and span 0.26 eV, or 31% of r²SCAN+rVV10's value. RPBE, without dispersion, has the same sign as r²SCAN+rVV10."}, {"quantity": "energy for the atom to leave with its ligands", "definition": "[the surface with 1 PF₃ on its Ni atom] → [the surface without its Ni atom and 2 Cl] + NiCl₂(PF₃)", "eV": {"r²SCAN+rVV10": 3.43, "HSE06-D3(BJ)": 3.38, "rev-vdW-DF2": 2.81, "RPBE": 1.15, "ωB97M-V": 3.58}, "agreement": "The 4 methods with dispersion agree on the sign, and span 0.77 eV, or 22% of r²SCAN+rVV10's value. RPBE, without dispersion, has the same sign as r²SCAN+rVV10."}, {"quantity": "energy for the atom to leave as its plain halide", "definition": "[the starting surface] → [the surface without its Ni atom and 2 Cl] + NiCl₂", "eV": {"r²SCAN+rVV10": 3.42, "HSE06-D3(BJ)": 3.31, "rev-vdW-DF2": 2.75, "RPBE": 1.39, "ωB97M-V": 3.47}, "agreement": "The 4 methods with dispersion agree on the sign, and span 0.72 eV, or 21% of r²SCAN+rVV10's value. RPBE, without dispersion, has the same sign as r²SCAN+rVV10."}, {"quantity": "energy of the whole removal from this site", "definition": "[the starting surface] + PF₃ → [the surface without its Ni atom and 2 Cl] + NiCl₂(PF₃)", "eV": {"r²SCAN+rVV10": 2.61, "HSE06-D3(BJ)": 2.72, "rev-vdW-DF2": 2.12, "RPBE": 1.01, "ωB97M-V": 3.01}, "agreement": "The 4 methods with dispersion agree on the sign, and span 0.89 eV, or 34% of r²SCAN+rVV10's value. RPBE, without dispersion, has the same sign as r²SCAN+rVV10."}, {"quantity": "energy of the whole removal from the bulk crystal", "definition": "[one Ni atom's share of the bulk crystal] + PF₃ → NiCl₂(PF₃)", "eV": {"r²SCAN+rVV10": 1.8, "HSE06-D3(BJ)": 1.98, "rev-vdW-DF2": 1.4, "RPBE": 0.51, "ωB97M-V": 2.17}, "agreement": "The 4 methods with dispersion agree on the sign, and span 0.77 eV, or 43% of r²SCAN+rVV10's value. RPBE, without dispersion, has the same sign as r²SCAN+rVV10."}], "notes": ["For NiCl₂(PF₃), a form whose total moment is 2 μB smaller lies only 0.06 eV higher in r²SCAN+rVV10. The other methods didn't calculate it.", "rev-vdW-DF2's values are less sure, since the program warned of NiCl₂(PF₃) (changed spin).", "In rev-vdW-DF2 the atoms' moments differ much from r²SCAN+rVV10's in NiCl₂(PF₃)."], "states": {"about": "All of these are r²SCAN+rVV10's, unless a key names another method. An atom's number is its place in the cell, and a bonded neighbour is any atom within about 1.3 times the sum of the covalent radii. Atoms' moments are Hirshfeld's. A slab's gap and edges are those of the whole thin slab at its k-points, surface states and underside included, so they aren't the material's own. Where a molecule has no bound empty level, its LUMO is a state of its box. The dipole is the whole cell's, and is positive where its positive end is on top. Numbers differ from state to state. Positions are those of the reacting atom, its ligands and their bonded neighbours, or of the atoms around a vacancy, with the vacuum along +z.", "each": [{"state": "the starting surface", "formula": "Ni₂₄Cl₄₈", "bonded_neighbours_Å": {"Ni23": "Cl61 2.30, Cl66 2.30, Cl48 2.32, Cl58 2.41, Cl57 2.41"}, "bonds_that_tie_it_to_the_surface_Å": {"Ni23": [2.3, 2.3, 2.32, 2.41, 2.41]}, "bader_charges_e": {"Ni23": 1.11}, "moments_muB": {"cell": 48.0, "Ni23": 1.62, "sizes on the other Ni": "1.59 to 1.62"}, "gap_eV": {"r²SCAN+rVV10": 1.77, "HSE06-D3(BJ)": 3.66}, "band_edges_from_the_vacuum_eV": {"r²SCAN+rVV10": {"highest_filled": -6.74, "lowest_empty": -4.97}, "HSE06-D3(BJ)": {"highest_filled": -7.54, "lowest_empty": -3.88}}, "dipole_e_Å": 0.0, "positions_Å": "Ni23 9.66 1.98 13.49; Cl48 9.74 2.10 11.17; Cl57 9.17 4.34 13.56; Cl58 12.03 2.41 13.56; Cl61 10.26 -0.20 13.86; Cl66 7.41 1.73 13.87"}, {"state": "the surface with 1 PF₃ on its Ni atom", "formula": "Ni₂₄PCl₄₈F₃", "other_starts_relaxed_by_dft_lie_higher_by_eV": [0.0, 0.0, 0.0, 0.0], "bonded_neighbours_Å": {"Ni23": "P73 2.28, Cl66 2.37, Cl61 2.37, Cl48 2.43, Cl58 2.44, Cl57 2.44"}, "bonds_that_tie_it_to_the_surface_Å": {"Ni23": [2.37, 2.37, 2.43, 2.44, 2.44]}, "ligands'_bonds_to_metal_atoms_Å": ["PF₃: P73–Ni23 2.28"], "rise_from_its_starting_place_Å": 0.2, "bader_charges_e": {"Ni23": 1.03, "P73": 2.56, "sum over the ligands": 0.12}, "moments_muB": {"cell": 48.0, "Ni23": 1.52, "sizes on the other Ni": "1.59 to 1.62"}, "gap_eV": {"r²SCAN+rVV10": 1.75, "HSE06-D3(BJ)": 3.64}, "band_edges_from_the_vacuum_eV": {"r²SCAN+rVV10": {"highest_filled": -6.54, "lowest_empty": -4.79}, "HSE06-D3(BJ)": {"highest_filled": -7.36, "lowest_empty": -3.72}}, "dipole_e_Å": 0.17, "positions_Å": "Ni23 9.68 2.02 13.69; Cl48 9.74 2.10 11.26; Cl57 9.14 4.40 13.57; Cl58 12.09 2.41 13.57; Cl61 10.30 -0.27 13.80; Cl66 7.33 1.73 13.80; P73 9.65 1.98 15.96; F74 8.88 0.81 16.61; F75 9.00 3.17 16.72; F76 10.99 1.87 16.74"}, {"state": "PF₃", "formula": "PF₃", "bader_charges_e": {"P1": 2.46}}, {"state": "the surface without its Ni atom and 2 Cl", "formula": "Ni₂₃Cl₄₆", "other_starts_relaxed_by_dft_lie_higher_by_eV": [0.0, 1.11], "bonded_neighbours_Å": {"Cl47": "Ni19 2.32, Ni16 2.32", "Cl57": "Ni23 2.20, Ni19 2.41", "Cl56": "Ni22 2.20, Ni16 2.41", "Ni23": "Cl57 2.20, Cl59 2.24, Cl60 2.29, Cl58 2.30", "Ni22": "Cl56 2.20, Cl63 2.24, Cl54 2.29, Cl45 2.29", "Cl59": "Ni23 2.24, Ni17 2.34", "Ni21": "Cl52 2.36, Cl53 2.37, Cl55 2.38, Cl58 2.40, Cl33 2.40, Cl60 2.44", "Ni17": "Cl61 2.29, Cl33 2.32, Cl59 2.34, Cl48 2.39, Cl60 2.41"}, "moments_muB": {"cell": 46.0, "sizes on the other Ni": "1.59 to 1.64"}, "gap_eV": {"r²SCAN+rVV10": 1.41, "HSE06-D3(BJ)": 3.27}, "dipole_e_Å": 0.2, "positions_Å": "Ni17 15.47 -1.84 13.50; Ni21 15.00 0.59 11.11; Ni22 6.77 4.25 13.47; Ni23 12.85 0.17 13.47; Cl47 9.73 2.09 11.12; Cl56 8.97 4.28 13.61; Cl57 12.05 2.21 13.61; Cl59 13.18 -2.00 13.97"}, {"state": "NiCl₂(PF₃)", "formula": "NiPCl₂F₃", "other_starts_relaxed_by_dft_lie_higher_by_eV": [0.06], "bonded_neighbours_Å": {"Ni1": "Cl2 2.09, Cl3 2.10, P4 2.19"}, "bader_charges_e": {"Ni1": 0.89, "Cl2": -0.53, "Cl3": -0.53, "P4": 2.59}, "moments_muB": {"molecule": 2.0, "Ni1": 1.45, "Cl2": 0.22, "Cl3": 0.22}, "homo_lumo_gap_eV": {"r²SCAN+rVV10": 1.38, "HSE06-D3(BJ)": 3.32}, "positions_Å": "Ni1 7.13 7.93 7.94; Cl2 6.39 8.99 6.30; Cl3 7.44 6.17 9.05; P4 8.11 9.36 9.27; F5 9.60 9.07 9.59; F6 7.53 9.45 10.70; F7 8.19 10.85 8.91"}, {"state": "NiCl₂", "formula": "NiCl₂", "bonded_neighbours_Å": {"Ni1": "Cl3 2.04, Cl2 2.04"}, "bader_charges_e": {"Ni1": 0.99, "Cl3": -0.49}, "moments_muB": {"molecule": 2.0, "Ni1": 1.55, "Cl2": 0.22, "Cl3": 0.22}}]}, "run_times": ["r²SCAN+rVV10 relaxation in our DFT code, with the learned potential PET-MAD choosing the steps, 13 runs (69 to 76 atoms): 149 to 2,046 s each on 16 vCPUs (AMD EPYC, Intel Xeon).", "r²SCAN+rVV10 single point in our DFT code, with a search for lower electronic states, 13 runs (69 to 76 atoms): 85 to 525 s each on 16 vCPUs (AMD EPYC, Intel Xeon).", "search for low forms with the learned potential PET-MAD and D3(BJ), 4 runs (69 to 76 atoms): 388 to 751 s each on 16 vCPUs (AMD EPYC, Intel Xeon).", "search for low forms with the learned potential PET-MAD and D3(BJ), 3 runs (69 to 72 atoms): 618 to 865 s each on 32 vCPUs (AMD EPYC, Intel Xeon).", "rev-vdW-DF2 single point in our DFT code, with a search for lower electronic states, 4 runs (69 to 76 atoms): 80 to 119 s each on 16 vCPUs (AMD EPYC).", "RPBE single point in our DFT code, with a search for lower electronic states, 4 runs (69 to 76 atoms): 42 to 90 s each on 16 vCPUs (AMD EPYC, Intel Xeon).", "HSE06-D3(BJ) single point in our DFT code, with a search for lower electronic states, 3 runs (69 to 72 atoms): 21 to 25 s each on one H200.", "ωB97M-V single point in our DFT code, with a search for lower electronic states, 3 runs (69 to 72 atoms): 49 to 63 s each on one H200.", "anneals by molecular dynamics, and relaxations with a learned potential, and not DFT, 3 runs (69 to 76 atoms): 103 to 128 s each on one shared H100.", "HSE06-D3(BJ) single point in our DFT code, with a search for lower electronic states (76 atoms): 23 s on one H100.", "ωB97M-V single point in our DFT code, with a search for lower electronic states (76 atoms): 66 s on one H100.", "search for a molecule's low forms with the learned potential OrbMol-v2, 3 runs (3 to 7 atoms): 12 to 24 s each on 8 vCPUs (AMD EPYC, Intel Xeon).", "r²SCAN+rVV10 relaxation of a molecule in our DFT code, with the learned potential OrbMol-v2 choosing the steps, 4 runs (3 to 7 atoms): 17 to 604 s each on 16 vCPUs (AMD EPYC, Intel Xeon).", "r²SCAN+rVV10 single point of a molecule in our DFT code, with a search for lower electronic states, 3 runs (3 to 7 atoms): 38 to 663 s each on 8 vCPUs (AMD EPYC, Intel Xeon).", "rev-vdW-DF2 single point of a molecule in our DFT code, with a search for lower electronic states, 2 runs (3 to 4 atoms): 18 to 54 s each on 8 vCPUs (AMD EPYC).", "RPBE single point of a molecule in our DFT code, with a search for lower electronic states, 2 runs (3 to 4 atoms): 12 to 25 s each on 8 vCPUs (AMD EPYC).", "HSE06-D3(BJ) single point of a molecule in our DFT code, with a search for lower electronic states (4 atoms): 23 s on 8 vCPUs (AMD EPYC).", "ωB97M-V single point of a molecule in our DFT code, with a search for lower electronic states (4 atoms): 57 s on 8 vCPUs (AMD EPYC).", "r²SCAN+rVV10 single point of a molecule in our DFT code, with a search for lower electronic states (7 atoms): 245 s on 16 vCPUs (AMD EPYC).", "rev-vdW-DF2 single point of a molecule in our DFT code, with a search for lower electronic states (7 atoms): 84 s on 16 vCPUs (AMD EPYC).", "RPBE single point of a molecule in our DFT code, with a search for lower electronic states (7 atoms): 69 s on 16 vCPUs (Intel Xeon).", "HSE06-D3(BJ) single point of a molecule in our DFT code, with a search for lower electronic states (7 atoms): 132 s on 16 vCPUs (Intel Xeon Platinum 8488C).", "ωB97M-V single point of a molecule in our DFT code, with a search for lower electronic states (7 atoms): 637 s on 16 vCPUs (Intel Xeon).", "HSE06-D3(BJ) single point of a molecule in our DFT code, with a search for lower electronic states (3 atoms): 13 s on one H200.", "ωB97M-V single point of a molecule in our DFT code, with a search for lower electronic states (3 atoms): 22 s on one H200.", "r²SCAN+rVV10 single point of the bulk crystal in our DFT code, with a search for lower electronic states (3 atoms): 4 s on 16 vCPUs (AMD EPYC).", "rev-vdW-DF2 single point of the bulk crystal in our DFT code, with a search for lower electronic states (3 atoms): 5 s on 16 vCPUs (AMD EPYC).", "RPBE single point of the bulk crystal in our DFT code, with a search for lower electronic states (3 atoms): 4 s on 16 vCPUs (AMD EPYC).", "HSE06-D3(BJ) single point of the bulk crystal in our DFT code, with a search for lower electronic states (3 atoms): 46 s on 16 vCPUs (AMD EPYC).", "ωB97M-V single point of the bulk crystal in our DFT code, with a search for lower electronic states (3 atoms): 14 s on one H200."]}